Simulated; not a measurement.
{"formula": "Ba3TlBr", "space_group": "P2_1/m", "property": "phonon spectrum", "method": {"name": "harmonic phonons by finite displacements in r²SCAN+rVV10", "program": "The DFT code for the forces and phonopy 4.13 for the interpolation, with our own scripts for the force constants and sums", "known_error": "In our tests on crystals that r²SCAN makes magnetic metals, the highest optical frequency at Γ, without any longitudinal shift, was typically 4% from the measured one and at worst 19% (12 crystals), but it gave a stable ferromagnet (hcp Co) a large imaginary mode in two programs."}, "notes": ["The force constants are from frozen waves at 8 distinct wavevectors, on a superlattice that is at least 9 Å across. The softest waves were calculated again with more k-points.", "The electrons are smeared by 0.15 eV, which weakens any anomaly that comes from the Fermi surface.", "On a superlattice under 10 Å across the displacements may be off by 5% or more, since it has few of the long waves on which they rest.", "The sums over the modes are given whether or not the crystal survives to each temperature, and leave out anharmonicity, thermal expansion, the electrons' part and the spins' part.", "The forces are those of its calculated ferrimagnetic order at 0 K.", "The k-points can move a metal's low modes far: in our tests a denser mesh raised one by half in one metal, and made a large imaginary one real in another.", "The spectrum is that of this magnetic state, and weak moments that the real metal lacks could hide an instability.", "An instability that the Fermi surface causes between the calculated wavevectors could be missed, as could a weak one to a uniform strain.", "The Debye temperature is that of a Debye spectrum with the same mean frequency, and can lie far from the usual one, which rests on the sound waves.", "The dispersion's lines are in the reciprocal axes of the conventional cell, and run from Γ up to the wave that doubles the primitive cell. A point with * is interpolated, which is least sure for the lowest branches, and can make a real mode imaginary. On a superlattice under 10 Å across, a low mode with * can be off by half or more, as one was in our test of HfVGe.", "Wavevectors q are in the reciprocal axes of the conventional cell.", "The vibrations are calculated without spin–orbit coupling, which can shift them with such heavy atoms.", "The remaining notes are on the crystal's structure and ground state.", "r²SCAN+rVV10 can give a metal moments that are too large, or that the real one lacks, and can choose the wrong order."], "caution": "Some of these results are doubtful; see the notes after them.", "structure": {"cell": {"a": 9.679, "b": 4.781, "c": 9.733, "beta": 105.17}, "sites": [["Ba", "2e", 0.0633, 0.25, 0.2608], ["Ba", "2e", 0.3189, 0.25, 0.9771], ["Ba", "2e", 0.6129, 0.25, 0.3821], ["Tl", "2e", 0.6689, 0.25, 0.7596], ["Br", "2e", 0.1364, 0.25, 0.6255]], "relaxed_in": "r²SCAN+rVV10", "starting_structure": "a calculated one from the Alexandria database"}, "values": {"has_imaginary_modes": false, "highest_frequency_cm-1": 106, "optical_frequencies_at_gamma_cm-1": [30, 38, 38, 40, 46, 48, 50, 52, 59, 61, 63, 64, 71, 73, 74, 75, 75, 81, 83, 84, 85, 88, 91, 91, 94, 94, 104], "frequencies_at_zone_boundary_cm-1": {"q = (1/2, 0, 1/2)": [11, 28, 30, 35, 36, 39, 42, 44, 46, 47, 53, 54, 60, 60, 60, 63, 68, 71, 78, 80, 81, 82, 83, 86, 88, 91, 93, 94, 100, 105], "q = (1/2, 0, 0)": [15, 22, 29, 31, 35, 37, 42, 46, 47, 50, 52, 52, 58, 58, 59, 63, 76, 76, 79, 80, 81, 83, 84, 85, 87, 91, 93, 94, 96, 103], "q = (0, 0, 1/2)": [16, 21, 24, 26, 31, 39, 41, 43, 48, 49, 55, 57, 59, 61, 63, 68, 72, 72, 76, 77, 82, 82, 85, 86, 87, 89, 91, 94, 97, 106], "q = (0, 1/2, 1/2)": [24, 24, 39, 39, 42, 42, 45, 45, 56, 56, 57, 57, 65, 65, 69, 69, 74, 74, 79, 79, 83, 83, 87, 87, 88, 88, 91, 91, 104, 104], "q = (1/2, 1/2, 1/2)": [27, 27, 38, 38, 42, 42, 48, 48, 55, 55, 59, 59, 61, 61, 66, 66, 77, 77, 79, 79, 82, 82, 84, 84, 91, 91, 92, 92, 103, 103], "q = (0, 1/2, 0)": [28, 28, 37, 37, 43, 43, 49, 49, 53, 53, 61, 61, 65, 65, 69, 69, 71, 71, 76, 76, 79, 79, 87, 87, 91, 91, 96, 96, 102, 102], "q = (1/2, 1/2, 0)": [31, 31, 40, 40, 43, 43, 49, 49, 52, 52, 60, 60, 61, 61, 64, 64, 71, 71, 81, 81, 83, 83, 86, 86, 90, 90, 95, 95, 102, 102]}, "dispersion_cm-1": {"(ζ, 0, 0)": {"ζ = 0": [0, 0, 0, 30, 38, 38, 40, 46, 48, 50, 52, 59, 61, 63, 64, 71, 73, 74, 75, 75, 81, 83, 84, 85, 88, 91, 91, 94, 94, 104], "ζ = 1/4*": [9, 17, 18, 27, 37, 39, 43, 47, 48, 50, 51, 56, 59, 61, 62, 66, 74, 76, 77, 80, 81, 84, 84, 85, 87, 91, 92, 94, 95, 104], "ζ = 1/2": [15, 22, 29, 31, 35, 37, 42, 46, 47, 50, 52, 52, 58, 58, 59, 63, 76, 76, 79, 80, 81, 83, 84, 85, 87, 91, 93, 94, 96, 103]}, "(0, ζ, 0)": {"ζ = 0": [0, 0, 0, 30, 38, 38, 40, 46, 48, 50, 52, 59, 61, 63, 64, 71, 73, 74, 75, 75, 81, 83, 84, 85, 88, 91, 91, 94, 94, 104], "ζ = 1/4*": [22, 30, 31, 37, 38, 40, 42, 46, 51, 51, 57, 57, 62, 62, 70, 71, 71, 73, 75, 78, 80, 81, 84, 86, 89, 91, 94, 95, 98, 103], "ζ = 1/2": [28, 28, 37, 37, 43, 43, 49, 49, 53, 53, 61, 61, 65, 65, 69, 69, 71, 71, 76, 76, 79, 79, 87, 87, 91, 91, 96, 96, 102, 102]}, "(0, 0, ζ)": {"ζ = 0": [0, 0, 0, 30, 38, 38, 40, 46, 48, 50, 52, 59, 61, 63, 64, 71, 73, 74, 75, 75, 81, 83, 84, 85, 88, 91, 91, 94, 94, 104], "ζ = 1/4*": [10, 12, 18, 29, 34, 38, 43, 44, 48, 48, 55, 59, 61, 61, 66, 66, 72, 74, 76, 76, 80, 83, 84, 86, 87, 90, 92, 94, 96, 105], "ζ = 1/2": [16, 21, 24, 26, 31, 39, 41, 43, 48, 49, 55, 57, 59, 61, 63, 68, 72, 72, 76, 77, 82, 82, 85, 86, 87, 89, 91, 94, 97, 106]}}, "density_of_states": {"bin_width_cm-1": 10, "percent_of_modes": [0, 2, 6, 9, 12, 12, 12, 15, 16, 12, 5]}, "mean_frequency_cm-1": 65, "mean_frequency_by_element_cm-1": {"Ba": 65, "Tl": 53, "Br": 80}, "debye_temperature_of_the_mean_frequency_K": 125, "widest_gap_cm-1": 0, "zero_point_energy_meV_per_atom": 12.1, "vibrational_free_energy_meV_per_atom": {"50 K": 9, "100 K": -3, "200 K": -43, "298 K": -95, "600 K": -300, "1000 K": -632}, "vibrational_entropy_J_per_K_mol_atoms": {"50 K": 14.8, "100 K": 29.5, "200 K": 46.0, "298 K": 55.8, "600 K": 73.2, "1000 K": 85.9}, "isochoric_heat_capacity_J_per_K_mol_atoms": {"50 K": 18.5, "100 K": 23.0, "200 K": 24.4, "298 K": 24.7, "600 K": 24.9, "1000 K": 24.9}, "isochoric_specific_heat_at_298_K_J_per_g_K": 0.177, "mean_on_site_force_constant_N_per_m": {"Ba": 37, "Tl": 39, "Br": 32}, "rms_displacement_along_one_axis_at_298_K_Å": {"Ba": 0.155, "Tl": 0.156, "Br": 0.153}, "rms_displacement_along_one_axis_at_0_K_Å": {"Ba": 0.048, "Tl": 0.044, "Br": 0.054}, "rms_displacement_by_axis_at_298_K_Å": {"Ba": {"a": 0.159, "b": 0.148, "c": 0.156}, "Tl": {"a": 0.153, "b": 0.144, "c": 0.17}, "Br": {"a": 0.146, "b": 0.149, "c": 0.161}}}, "ground_state": {"method": "r²SCAN+rVV10", "program": "dft", "energy_above_hull_meV_per_atom": 12, "magnetic_order": "ferrimagnetic", "kind_of_order_is_decided_in_this_method": false}, "notes_on_the_results": {"notes": ["Those differ slightly, which adds to the error of any difference between the runs, and can by itself fail a check.", "The zone's boundary is listed only where a wave doubles the cell. The softest mode there has 83% of its kinetic energy on Ba and 14% on Br. Ba moves furthest.", "The spectrum has no gap wider than 6 cm⁻¹."]}, "run_times": {"this_property": ["r²SCAN+rVV10 single point, 107 runs (spin-polarised): from 48 s (10 atoms, 192 k-points) to 35 min (20 atoms, 240 k-points) on 16 vCPUs, summing to 9.8 h.", "r²SCAN+rVV10 single point, 7 runs (20 atoms, 240 k-points, spin-polarised): 31 min to 1.7 h each on 16 vCPUs (Intel Xeon), summing to 6.0 h.", "phonopy, phonon spectrum and thermal properties from given force constants (10 atoms): 2 s on 4 vCPUs (AMD EPYC).", "phonopy, phonon density of states from given force constants (10 atoms): 3 s on 4 vCPUs (AMD EPYC).", "phonopy, phonon dispersion from given force constants (10 atoms): 3 s on 4 vCPUs (AMD EPYC).", "Together these used 252 vCPU-hours."]}}